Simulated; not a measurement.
{"compound": "Fe(hfac)2", "formula": "C10H2F12FeO4", "g_per_mol": 469.9, "ligands_with_charges_guessed_from_their_bond_lengths": {"hfac": "FC(F)(F)C(=O)C=C([O-])C(F)(F)F, bound by 2 O"}, "crystal": "The start is a measured structure (at 173 K, Haitao Zhang et al., 2008, doi:10.1021/ic801320p; COD 4306497). Some of its sites were disordered, and only one of each was kept. As it's used here, it's in C2/c and is made of molecules, with 4 C10H2F12FeO4 in a primitive cell.", "method": "Plane-wave PAW DFT in VASP 6.6.1, at 520 eV, without spin–orbit coupling. rev-vdW-DF2 relaxed the crystal, with its cell and in its starting symmetry unless a mode at Γ proved clearly unstable, and the free molecule. r²SCAN-D4, r²SCAN+rVV10 and, in all but the dearest crystals, PBE0-D4 are single points on those structures. The compound is taken to stay this crystal and to evaporate whole: melting, other crystal forms, the loss of a ligand and decomposition weren't calculated, so a value doesn't show that it can be sublimed. Each molecule is in a cube that keeps it over 9 Å from its images, with a dipole correction. The crystal's k-mesh is 2×2×1 for its energies, in a primitive cell of 7.5×10.8×20.0 Å, and repeats over at least 10.5 Å for its relaxation. PBE0's exact exchange is cut off at 7 Å in both phases. No larger or smaller molecule was tried in the vapour. Its vibrations weren't calculated, so it has no vapour pressure, and the crystal's stability is untested.", "known_errors": ["In a check against measurements, rev-vdW-DF2 met our marks for enthalpies and temperatures, but missed our mark for changes between like compounds. They're mostly halides, carbonyls, cyclopentadienyls and β-diketonates, with no amide or alkoxide. Some vibrations, single points and gases' shapes were redone after its first scores.", "On 69 measured crystals the enthalpy's mean error was 13% in rev-vdW-DF2, 13% in r²SCAN-D4, 19% in r²SCAN+rVV10 and 11% in PBE0-D4, with biases of +8%, +3%, +17% and +3%. Part of that is the measurements', as two of one compound differ by 13% on average, in the 39 that have several. In rev-vdW-DF2 the change between 92 like pairs was off by 14 kJ/mol (81% of its mean size), with the right sign in 40 of the 53 changes of 10 kJ/mol or more.", "On 29, the kelvins at which a measured pressure is reached were off by 8%, 12%, 8% and 12%, in that order of methods, and the pressures by a mean 1.0, 1.6, 1.0 and 1.7 powers of ten. For the 16 metal-organics, hypothetical packings included, log10 of the calculated pressure over the measured one averaged +1.2, +1.9, +0.1 and +2.4, and 9 M(acac)3's entropies of sublimation were 12 to 20% too high, which r²SCAN+rVV10's high enthalpies offset.", "Hypothetical packings were off by 24% in 25 enthalpies and 15% in 6 temperatures, in rev-vdW-DF2. The worst temperature, ZrBr4's, was off by -44%.", "A second DFT program, our DFT code, repeated 44 early crystals' static energies on the same structures. It differed by a mean 1.5% in r²SCAN+rVV10, but was always lower in rev-vdW-DF2: by 4 to 7% for compounds with carbon, and by up to 18% for halides.", "In small crystals, 680 eV (six tested) or finer grids (five) moved the static energies by 0.6% at most. Another 3 Å on the least vacuum and the mesh's least repeat (eleven) moved them by up to 0.3%, or 2% in SbI3. A larger cell for the vibrations moved six crystals' entropies by up to 1.6%, and their lowest optical modes by up to 7%, but in 39 whose first cell had forces of over 0.04 eV/Å it moved the entropy by up to 6%, and in 17 of those a low mode by 10 to 58%. ", "For a random 30 early molecules of over 35 atoms, a longer search of the gas's shapes, from another seed, gained at most 0.6 kJ/mol (0.3% of the static energy). "], "spin": {"net_unpaired_electrons": "4", "about": "The lowest that was found in r²SCAN, for the molecule in its starting shape. It's held in both phases, with the crystal's molecules parallel.", "others_in_kJ_per_mol_above_it": {"2": 121, "0": 255}}, "sublimation": [{"change": "Fe(hfac)2, crystal → Fe(hfac)2, gas", "static_energy_kJ_per_mol": {"rev-vdW-DF2": 108.4, "r²SCAN-D4": 114.7, "r²SCAN+rVV10": 137.2, "PBE0-D4": 102.4, "range": "34.8 kJ/mol, 30% of their mean size"}, "enthalpy_at_298_K_kJ_per_mol_guessed_as_2RT_less": {"rev-vdW-DF2": 103.5, "r²SCAN-D4": 109.7, "r²SCAN+rVV10": 132.3, "PBE0-D4": 97.5, "range": "34.8 kJ/mol, 31% of their mean size"}}], "parts_of_the_first_static_energy_kJ_per_mol": {"parting_the_rigid_molecules_in_rev-vdW-DF2": 117.1, "their_relaxing_in_the_gas_in_rev-vdW-DF2": -8.7, "the_D4_term_of_r²SCAN-D4": 64.5, "the_D4_term_of_PBE0-D4": 112.8}, "in_rev-vdW-DF2": {"mean_bonds_Å": {"measured": {"Fe–O": 1.969}, "relaxed_crystal": {"Fe–O": 1.945}, "gas": {"Fe–O": 1.918}}, "crystal": {"density_g_per_cm3": 2.125, "short_contacts_between_molecules_Å": {"O···O": 2.81, "F···H": 2.54, "F···F": 2.81, "Fe···Fe": 2.88}, "space_group": "C2/c", "hall_symbol": "-C 2yc", "cell_Å_and_degrees": [20.19, 7.512, 20.62, 90.0, 110.038, 90.0], "fractional_sites": "Fe 0.0000 0.8104 0.7500; Fe 0.0000 0.1944 0.7500; F 0.9124 0.9378 0.9594; F 0.8447 0.0048 0.8538; F 0.9358 0.1733 0.9077; F 0.1108 0.5746 0.0050; F 0.1643 0.5237 0.9302; F 0.0712 0.3665 0.9262; F 0.6677 0.1595 0.7499; F 0.6265 0.0272 0.6491; F 0.7302 0.9522 0.7224; F 0.7046 0.3695 0.8839; F 0.1688 0.0302 0.9543; F 0.7590 0.6198 0.9262; O 0.9495 0.9244 0.8043; O 0.0549 0.6640 0.8269; O 0.0613 0.3515 0.7213; O 0.0790 0.0937 0.8246; C 0.0073 0.7719 0.9111; C 0.9593 0.8911 0.8682; C 0.0518 0.6667 0.8878; C 0.9125 0.0012 0.8978; C 0.1006 0.5330 0.9382; C 0.6713 0.7633 0.8054; C 0.6283 0.8604 0.7487; C 0.1440 0.1391 0.8397; C 0.6635 0.9999 0.7168; C 0.1949 0.0397 0.9019; H 0.0096 0.7580 0.9643; H 0.7278 0.7881 0.8241"}, "gas": {"Fe(hfac)2": {"search": "The learned potential OrbMol-v2 relaxed 16 shaken starts, with any groups turned, and no other isomer tried. DFT relaxed the shape that it has in the crystal's start, and the potential's lowest. They ended within 0.3 kJ/mol.", "ligand_atoms_at_bonding_distance": "Fe has 4 O", "dipole_D_in_r²SCAN": 0.02, "structure_Å": "Fe 0.000 0.000 0.000; F -0.467 4.156 3.215; F 0.420 4.446 1.225; F 1.534 3.359 2.776; F -3.945 1.042 3.343; F -3.308 -1.043 3.068; F -4.383 -0.002 1.460; F 3.332 -3.765 -1.598; F 2.151 -4.095 0.226; F 3.790 -2.632 0.228; F 0.737 0.692 -4.519; F -0.941 -0.725 -4.465; F 1.080 -1.433 -4.960; O 0.411 1.658 0.873; O -1.646 -0.203 0.964; O 1.279 -1.427 0.081; O -0.044 -0.028 -1.918; C -1.528 1.801 2.272; C 1.528 -1.801 -2.272; C -0.306 2.247 1.759; C -2.116 0.607 1.842; C 1.792 -2.044 -0.921; C 0.630 -0.810 -2.681; C 0.296 3.567 2.255; C -3.454 0.153 2.439; C 2.779 -3.147 -0.519; C 0.378 -0.573 -4.175; H -2.035 2.398 3.025; H 2.035 -2.398 -3.025"}}}, "run_times": ["r²SCAN single point on a molecule, to choose its spin, in VASP, 3 runs (29 atoms): 109 to 236 s each on 16 vCPUs (AMD EPYC, Intel Xeon).", "rev-vdW-DF2 relaxation of a crystal and its cell in VASP (116 atoms): 7,959 s on 16 vCPUs (Intel Xeon).", "single points on a crystal, up to r²SCAN+rVV10, in VASP (116 atoms): 2,222 s on 16 vCPUs (AMD EPYC).", "single points on a crystal, up to PBE0, in VASP (116 atoms): 23,639 s on 32 vCPUs (AMD EPYC).", "rev-vdW-DF2 single point on a molecule in its crystal's shape, in VASP, 2 runs (29 atoms): 698 to 1,516 s each on 16 vCPUs (AMD EPYC).", "a search of a molecule's shapes, with the learned potential OrbMol-v2 (29 atoms): 31 s on 8 vCPUs (AMD EPYC).", "rev-vdW-DF2 relaxation of a molecule in VASP, 2 runs (29 atoms): 3,040 to 3,914 s each on 16 vCPUs (AMD EPYC).", "single points on a molecule, up to r²SCAN+rVV10, in VASP (29 atoms): 2,684 s on 16 vCPUs (AMD EPYC).", "single points on a molecule, up to PBE0, in VASP (29 atoms): 3,300 s on 16 vCPUs (AMD EPYC)."]}